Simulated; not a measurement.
{"material": "amorphous SiO₂/largely crystalline HfO₂ with an oxide layer of 75% Ac and 25% Ce", "family": "dipole layers between amorphous silica and largely crystalline hafnia", "design": {"dopant": "Ac", "codopant": "Ce", "share": 25}, "added_cations_1e14_per_cm2": {"Ac": 5.44, "Ce": 1.81}, "method": "Learned potentials made this structure. NEP89 quenched the two films, and PET-MAD relaxed them, and then, with every mass set to 25 u, melted the middle of the stack at 5000 K, held it at 3200 K for 4.5 ps, cooled it to 1400 K in 9 ps and then to 100 K, and relaxed it. r²SCAN at 500 eV (PAW, Γ point, dipole correction) then relaxed it for up to 12 steps, towards 0.12 eV/Å. Atoms tagged 0 stayed where the potentials put them, and those tagged 2 moved as one body. The undoped stacks' and crystalline oxides' values were calculated beforehand in the DFT code, with the same PAW files. A threshold shift is the vacuum step of a blank, which is the same stack with a layer of HfO₂, less this stack's.", "check_against_measurements": "This method missed its check: for six elements, differences between mean shifts were 0.32 V off, where 0.25 was allowed and predicting no change gives 0.44. That supports a large change's direction, and not its size. The other quantities are unchecked. No measured shift was compared for Ac. No measured shift was compared for Ce.", "limits": "There is no silicon channel, gate metal or fixed charge, and the layer was put at the interface by hand. The potentials have no explicit long-range electrostatics. PET-MAD's energies favour large dipoles more than r²SCAN's do, so it probably exaggerates differences between layers. The slab's free faces can set its gap. The melt's height is fixed by an assumed volume for each oxide, which the added thickness mostly repeats.", "note": "This is one small glass. Its step scatters from glass to glass by 0.6 to 1.2 V, depending on the layer, so only the mean of many is a prediction. A state's shares are as the DFT code divides it among the atoms, and another division would give other shares.", "zero_of_the_shifts": "The blank only adds HfO₂ to HfO₂, which should shift nothing, yet its vacuum step lies 0.26 ± 0.05 V from that of the stack with no layer, for an unknown cause. So the zero of these shifts is unsure by about that much, and those from the blank were mostly more negative than the measured ones.", "threshold_shift_of_all_cells_V": {"mean": -0.518, "standard_error": 0.067, "cells": 126, "mean_from_the_stack_with_no_layer": -0.249}, "r2SCAN": {"vacuum_step_hafnia_less_silica_eV": -0.633, "slab_gap_eV": 1.307, "highest_filled_state_shares": {"Si": 0.0, "O": 0.94, "Hf": 0.04, "Ce": 0.0, "Ac": 0.02}, "lowest_empty_state_shares": {"Si": 0.0, "O": 0.05, "Hf": 0.0, "Ce": 0.95, "Ac": 0.0}, "threshold_shift_V": -1.28, "largest_force_left_eV_per_angstrom": 0.07, "dopants": {"Ac": {"effective_coordination_number": 6.14, "oxygen_bond_angstrom": 2.546, "share_of_its_oxygens_on_Si": 0.58, "share_of_its_oxygens_on_Hf": 0.48}, "Ce": {"effective_coordination_number": 4.51, "oxygen_bond_angstrom": 2.205, "share_of_its_oxygens_on_Si": 0.9, "share_of_its_oxygens_on_Hf": 0.0}}, "Si_O_Si_bridges": 37, "oxygens_on_one_Si": 22, "O_O_bonds": 0}, "structure_from_the_learned_potentials": {"cell_angstrom": [10.5, 10.5, 30.0], "elements": "Si Si O O O O Si Si O Si Si Si O O Si O O O O O Si Si Si O Si Si O O Si Si O Si O O O O O Si Si O O O O O O O O O O O Si O Si O O O Si O O O Si O O O O O O O O Si Si O O O O O O O O Hf Hf O Hf Hf O O Hf O O Hf Hf O O O Hf O O O O O O O Hf O O Hf Hf Hf Hf O O Hf Hf O O O Hf Hf O O O O O O Hf O O Hf Hf O O O O Hf O O Hf O O O Hf O Hf O O Ce Ce O O O O Ac O Ac O O O O Ac O Ac O Ac O Ac", "tags": "010100010111011111010101011000001110111100011011101101011010000110011010122222112222222112211212121211111112222112212221112122121212211111221111111111111111111111111", "positions_angstrom": [[0.085, 1.847, 6.324], [1.147, 8.364, 9.443], [5.733, 1.923, 8.987], [9.83, 3.232, 10.272], [9.48, 2.924, 5.693], [9.494, 8.159, 6.264], [8.336, 3.964, 6.32], [8.485, 10.198, 14.888], [6.788, 7.422, 6.034], [2.715, 4.02, 10.998], [6.882, 1.104, 9.778], [4.515, 9.719, 12.862], [6.843, 3.628, 5.745], [4.258, 2.392, 13.917], [3.184, 1.724, 12.917], [7.819, 5.489, 14.57], [5.659, 9.043, 11.894], [8.147, 8.611, 14.947], [8.656, 5.58, 6.216], [7.663, 7.86, 10.689], [0.212, 9.227, 6.615], [3.719, 5.588, 15.438], [4.4, 2.756, 8.592], [5.446, 2.095, 17.686], [8.275, 7.118, 6.696], [8.767, 7.081, 9.733], [10.048, 0.208, 15.187], [4.267, 8.167, 5.253], [3.259, 9.254, 6.003], [3.869, 7.798, 8.371], [1.657, 8.867, 5.892], [5.261, 3.991, 6.006], [10.073, 5.437, 12.307], [10.29, 7.592, 10.001], [1.166, 2.398, 16.059], [4.216, 2.88, 5.381], [4.038, 0.605, 12.041], [6.408, 5.204, 13.652], [10.172, 4.735, 10.858], [3.531, 3.382, 9.766], [1.594, 2.156, 5.775], [10.28, 0.24, 6.128], [2.362, 7.375, 8.799], [4.95, 7.957, 9.614], [8.388, 0.234, 13.339], [8.092, 7.309, 8.316], [6.63, 9.999, 9.584], [2.325, 2.704, 11.926], [8.993, 5.513, 9.991], [3.715, 9.208, 7.574], [8.256, 4.779, 16.006], [7.439, 0.503, 15.858], [5.203, 6.975, 5.932], [9.84, 4.732, 16.28], [8.313, 3.641, 7.901], [2.435, 6.23, 14.644], [6.182, 8.688, 10.413], [0.012, 2.103, 7.926], [1.62, 9.172, 10.729], [4.516, 6.73, 7.372], [3.172, 1.799, 6.052], [5.078, 5.465, 5.306], [3.427, 1.845, 7.663], [1.298, 4.772, 10.518], [8.358, 1.453, 9.205], [3.462, 0.288, 5.496], [4.916, 3.97, 7.619], [3.51, 5.13, 11.786], [5.248, 10.33, 14.185], [9.313, 2.744, 8.794], [0.343, 1.041, 16.395], [0.502, 9.185, 8.234], [3.12, 2.612, 21.074], [4.336, 4.258, 22.934], [1.86, 2.502, 24.692], [4.669, 6.008, 24.746], [9.919, 2.5, 24.747], [1.86, 6.005, 24.693], [1.208, 6.111, 17.546], [9.44, 9.503, 18.989], [3.226, 9.504, 23.219], [7.109, 9.506, 24.69], [5.814, 7.754, 24.321], [0.562, 4.25, 24.322], [4.336, 0.756, 22.935], [1.809, 7.755, 22.733], [0.562, 7.751, 24.32], [5.311, 7.69, 19.198], [7.956, 0.695, 18.992], [0.565, 0.751, 24.322], [8.477, 9.503, 23.219], [4.133, 6.769, 16.47], [5.36, 4.544, 19.55], [9.589, 0.752, 22.934], [4.343, 2.858, 19.302], [7.059, 7.751, 22.733], [0.598, 2.557, 20.923], [1.86, 9.503, 24.692], [2.752, 9.517, 21.059], [7.11, 6.006, 24.693], [6.656, 6.452, 12.674], [3.354, 0.869, 19.151], [6.967, 4.095, 20.507], [0.442, 5.854, 20.592], [5.778, 2.311, 20.659], [1.68, 7.527, 20.649], [1.654, 4.295, 20.549], [3.225, 6.007, 23.219], [5.812, 0.754, 24.321], [4.668, 9.504, 24.746], [7.107, 2.503, 24.691], [4.052, 9.331, 19.191], [7.417, 1.958, 17.317], [9.92, 6.001, 24.744], [1.809, 4.254, 22.736], [4.412, 9.581, 17.239], [8.476, 2.501, 23.22], [8.476, 6.002, 23.219], [4.666, 2.507, 24.747], [8.162, 9.499, 21.078], [2.618, 3.768, 18.745], [10.407, 8.274, 20.132], [9.586, 4.25, 22.935], [8.338, 2.434, 21.102], [3.226, 2.506, 23.219], [7.059, 0.753, 22.735], [1.553, 0.056, 16.818], [5.811, 4.255, 24.322], [9.671, 2.284, 19.498], [7.056, 4.255, 22.736], [7.719, 6.018, 20.774], [1.809, 0.756, 22.734], [9.587, 7.753, 22.932], [6.79, 7.913, 20.52], [6.619, 3.747, 13.031], [2.936, 5.938, 21.093], [6.916, 0.684, 20.729], [3.184, 4.224, 16.137], [4.338, 7.756, 22.932], [9.919, 9.501, 24.746], [1.932, 0.919, 20.639], [10.068, 8.557, 17.423], [1.326, 4.214, 17.074], [5.574, 9.747, 20.587], [9.642, 1.504, 17.415], [6.467, 1.686, 13.367], [8.625, 7.237, 13.135], [3.312, 8.744, 13.22], [2.085, 0.889, 13.769], [2.48, 8.158, 18.896], [0.259, 0.491, 19.585], [0.353, 0.01, 12.443], [10.48, 8.326, 13.141], [6.215, 7.818, 16.823], [7.818, 8.187, 18.828], [7.586, 3.298, 15.871], [6.814, 1.46, 11.343], [7.566, 5.785, 17.077], [9.51, 6.205, 18.612], [0.156, 3.884, 18.804], [1.853, 8.087, 16.522], [7.96, 3.412, 18.791], [3.638, 1.18, 16.106], [5.081, 5.357, 14.548], [2.097, 6.896, 12.421]]}, "structure_after_r2SCAN": {"cell_angstrom": [10.5, 10.5, 30.0], "elements": "Si Si O O O O Si Si O Si Si Si O O Si O O O O O Si Si Si O Si Si O O Si Si O Si O O O O O Si Si O O O O O O O O O O O Si O Si O O O Si O O O Si O O O O O O O O Si Si O O O O O O O O Hf Hf O Hf Hf O O Hf O O Hf Hf O O O Hf O O O O O O O Hf O O Hf Hf Hf Hf O O Hf Hf O O O Hf Hf O O O O O O Hf O O Hf Hf O O O O Hf O O Hf O O O Hf O Hf O O Ce Ce O O O O Ac O Ac O O O O Ac O Ac O Ac O Ac", "tags": "010100010111011111010101011000001110111100011011101101011010000110011010122222112222222112211212121211111112222112212221112122121212211111221111111111111111111111111", "positions_angstrom": [[0.085, 1.847, 6.324], [1.142, 8.35, 9.446], [5.733, 1.923, 8.987], [9.81, 3.221, 10.269], [9.48, 2.924, 5.693], [9.494, 8.159, 6.264], [8.336, 3.964, 6.32], [8.522, 10.046, 14.95], [6.788, 7.422, 6.034], [2.718, 3.954, 11.019], [6.882, 1.082, 9.764], [4.507, 9.634, 12.858], [6.843, 3.628, 5.745], [4.365, 2.32, 13.852], [3.237, 1.656, 12.911], [7.92, 5.293, 14.612], [5.675, 8.981, 11.899], [8.199, 8.448, 14.961], [8.656, 5.58, 6.216], [7.658, 7.831, 10.699], [0.212, 9.227, 6.615], [3.828, 5.315, 15.491], [4.4, 2.756, 8.592], [5.536, 1.851, 17.785], [8.275, 7.118, 6.696], [8.762, 7.064, 9.735], [10.097, 0.035, 15.216], [4.267, 8.167, 5.253], [3.259, 9.254, 6.003], [3.869, 7.798, 8.371], [1.657, 8.867, 5.892], [5.261, 3.991, 6.006], [10.026, 5.335, 12.36], [10.297, 7.539, 9.96], [1.222, 2.191, 16.109], [4.216, 2.88, 5.381], [4.038, 0.509, 12.022], [6.513, 5.003, 13.708], [10.155, 4.705, 10.884], [3.509, 3.363, 9.752], [1.594, 2.156, 5.775], [10.28, 0.24, 6.128], [2.362, 7.375, 8.799], [4.96, 7.946, 9.602], [8.385, 0.119, 13.418], [8.092, 7.309, 8.316], [6.63, 9.976, 9.56], [2.348, 2.618, 11.922], [8.969, 5.503, 10.045], [3.715, 9.208, 7.574], [8.346, 4.554, 16.056], [7.5, 0.289, 15.974], [5.203, 6.975, 5.932], [9.923, 4.485, 16.344], [8.313, 3.641, 7.901], [2.582, 5.992, 14.672], [6.19, 8.67, 10.408], [0.012, 2.103, 7.926], [1.59, 9.135, 10.751], [4.516, 6.73, 7.372], [3.172, 1.799, 6.052], [5.078, 5.465, 5.306], [3.427, 1.845, 7.663], [1.288, 4.733, 10.582], [8.348, 1.446, 9.169], [3.462, 0.288, 5.496], [4.916, 3.97, 7.619], [3.537, 5.037, 11.808], [5.254, 10.243, 14.18], [9.313, 2.744, 8.794], [0.413, 0.83, 16.445], [0.502, 9.185, 8.234], [3.232, 2.362, 21.188], [4.439, 3.998, 23.046], [1.962, 2.242, 24.804], [4.771, 5.747, 24.858], [10.021, 2.24, 24.859], [1.962, 5.745, 24.805], [1.316, 5.854, 17.585], [9.559, 9.255, 19.084], [3.328, 9.244, 23.331], [7.211, 9.246, 24.803], [5.916, 7.493, 24.433], [0.665, 3.99, 24.434], [4.439, 0.495, 23.047], [1.911, 7.495, 22.846], [0.664, 7.491, 24.432], [5.418, 7.451, 19.316], [8.059, 0.456, 19.079], [0.667, 0.49, 24.434], [8.579, 9.243, 23.331], [4.258, 6.474, 16.534], [5.487, 4.282, 19.655], [9.691, 0.492, 23.046], [4.464, 2.596, 19.415], [7.161, 7.491, 22.846], [0.712, 2.308, 21.028], [1.962, 9.242, 24.804], [2.863, 9.258, 21.174], [7.213, 5.746, 24.806], [6.694, 6.311, 12.769], [3.45, 0.62, 19.272], [7.082, 3.838, 20.612], [0.564, 5.588, 20.672], [5.895, 2.051, 20.773], [1.772, 7.266, 20.763], [1.781, 4.039, 20.645], [3.328, 5.747, 23.331], [5.914, 0.493, 24.434], [4.77, 9.243, 24.858], [7.209, 2.242, 24.803], [4.145, 9.083, 19.311], [7.505, 1.754, 17.426], [10.022, 5.741, 24.856], [1.911, 3.994, 22.848], [4.424, 9.32, 17.344], [8.578, 2.24, 23.332], [8.579, 5.742, 23.331], [4.768, 2.247, 24.859], [8.279, 9.254, 21.195], [2.759, 3.527, 18.837], [10.518, 8.022, 20.234], [9.689, 3.989, 23.047], [8.46, 2.173, 21.209], [3.328, 2.246, 23.331], [7.161, 0.493, 22.847], [1.636, -0.153, 16.824], [5.914, 3.995, 24.435], [9.799, 2.035, 19.594], [7.159, 3.995, 22.848], [7.825, 5.764, 20.89], [1.911, 0.496, 22.846], [9.69, 7.492, 23.044], [6.908, 7.668, 20.618], [6.79, 3.601, 12.997], [3.045, 5.673, 21.214], [7.043, 0.431, 20.835], [3.29, 3.939, 16.178], [4.44, 7.495, 23.044], [10.021, 9.241, 24.858], [2.038, 0.665, 20.747], [10.181, 8.335, 17.522], [1.445, 3.972, 17.171], [5.694, 9.514, 20.676], [9.738, 1.258, 17.5], [6.494, 1.557, 13.386], [8.637, 7.104, 13.18], [3.307, 8.66, 13.216], [2.17, 0.851, 13.82], [2.603, 7.872, 19.029], [0.376, 0.244, 19.684], [0.405, -0.051, 12.542], [10.415, 8.166, 13.112], [6.299, 7.609, 16.937], [7.93, 7.94, 18.938], [7.654, 3.077, 15.933], [6.847, 1.37, 11.341], [7.65, 5.555, 17.12], [9.603, 5.947, 18.68], [0.291, 3.614, 18.885], [2.056, 7.869, 16.639], [8.089, 3.189, 18.895], [3.682, 1.048, 16.142], [5.196, 5.051, 14.61], [2.081, 6.757, 12.489]]}, "run_times": ["melt and quench of 2 cells with the learned potential PET-MAD, 64 runs (165 atoms): 2,107 to 7,137 s each on 4 vCPUs (AMD EPYC, Intel Xeon).", "r²SCAN relaxation, 128 runs (165 atoms): 450 to 18,720 s each on 16 vCPUs (AMD EPYC, Intel Xeon).", "HSE06 single point, 4 runs (165 atoms): 809 to 3,202 s each on 16 vCPUs (AMD EPYC, Intel Xeon)."]}